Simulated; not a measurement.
{"formula": "FeGe(OH)6", "space_group": "P-1", "property": "the elastic constants, and the bulk, shear and Young's moduli", "method": {"name": "small strains, starting from the crystal as relaxed in PBE+U (U = 3.5 eV on Fe)", "program": "our DFT code", "run_in": "PBE+U", "as_run": ["Our DFT code strained the relaxed crystal, in PBE+U."], "by_quantity": ["elastic constant C₁₁, elastic constant C₁₂, elastic constant C₁₃, elastic constant C₃₃, elastic constant C₄₄, elastic constant C₆₆: PBE+U; in the model cell's axes, which needn't be the real crystal's"], "in_general": "The cell is strained slightly along each independent direction, its atoms are relaxed, and the elastic constants are read from the stresses, in the ground state's own method and magnetic order. The moduli are Hill's means for a dense polycrystal at 0 K. They say how a perfect crystal gives at first, and nothing of when it yields or breaks. Our DFT code, VASP or ABINIT gives the forces and stresses, and our own scripts fit the constants to them. Outside our DFT code they also relax the atoms, and they correct VASP's stress for its cutoff.", "caveats": ["The real crystal is in P4₂/n, with its H disordered. This is an ordered model of it."]}, "notes": ["Our DFT code strained the relaxed crystal, in PBE+U."], "structure": {"cell": {"a": 7.548, "b": 7.631, "c": 7.648, "alpha": 90.19, "beta": 90.31, "gamma": 90.08}, "sites": [["Fe", "1a", 0, 0, 0], ["Fe", "1e", 0.5, 0.5, 0], ["Fe", "1f", 0.5, 0, 0.5], ["Fe", "1g", 0, 0.5, 0.5], ["Ge", "1b", 0, 0, 0.5], ["Ge", "1c", 0, 0.5, 0], ["Ge", "1d", 0.5, 0, 0], ["Ge", "1h", 0.5, 0.5, 0.5], ["O", "2i", 0.0596, 0.4269, 0.7682], ["O", "2i", 0.0723, 0.0745, 0.731], ["O", "2i", 0.0854, 0.7335, 0.9408], ["O", "2i", 0.0867, 0.7675, 0.5527], ["O", "2i", 0.2327, 0.0666, 0.4194], ["O", "2i", 0.2347, 0.4331, 0.0768], ["O", "2i", 0.2655, 0.0814, 0.0628], ["O", "2i", 0.2676, 0.4216, 0.4286], ["O", "2i", 0.4134, 0.5536, 0.732], ["O", "2i", 0.4156, 0.9442, 0.7661], ["O", "2i", 0.4293, 0.7692, 0.0718], ["O", "2i", 0.435, 0.7326, 0.4302], ["H", "2i", 0.0656, 0.2958, 0.7604], ["H", "2i", 0.0956, 0.7372, 0.8121], ["H", "2i", 0.1975, 0.0351, 0.7409], ["H", "2i", 0.21, 0.7626, 0.5085], ["H", "2i", 0.2379, 0.06, 0.2893], ["H", "2i", 0.2391, 0.4387, 0.2076], ["H", "2i", 0.2611, 0.2127, 0.0589], ["H", "2i", 0.2631, 0.2914, 0.437], ["H", "2i", 0.2904, 0.5089, 0.7347], ["H", "2i", 0.3023, 0.7597, 0.0361], ["H", "2i", 0.405, 0.8152, 0.7619], ["H", "2i", 0.4327, 0.7365, 0.3005]], "relaxed_in": "PBE+U (U = 3.5 eV on Fe)", "starting_structure": "one from the Crystallography Open Database (Ross et al., American Mineralogist, 1988), to which we added H by geometry"}, "values": {"bulk_modulus_in_GPa": 73, "shear_modulus_in_GPa": 47, "Young's_modulus_in_GPa": 115}, "notes_on_the_results": {"notes": ["Elastic constants in GPa (atoms relaxed under strains of about 1%, x along a and y in the plane of a and b): C₁₁ = 142, C₁₂ = 34.4, C₁₃ = 36.6, C₂₂ = 162, C₂₃ = 27.4, C₃₃ = 154, C₄₄ = 36.1, C₅₅ = 43.2, C₆₆ = 39.5, C₁₄ = 0.0, C₁₅ = −1.5, C₁₆ = −3.9, C₂₄ = 3.9, C₂₅ = −0.1, C₂₆ = 3.1, C₃₄ = −2.7, C₃₅ = 1.6, C₃₆ = 2.3, C₄₅ = 0.5, C₄₆ = 0.2, C₅₆ = −1.1.", "A polycrystal, by Hill's mean: bulk modulus 72.8 GPa, shear modulus 46.5 GPa, Young's modulus 115 GPa, Poisson's ratio 0.24."]}, "run_times": {"this_calculation": ["Our DFT code, PBE+U relaxation in a fixed cell for the elastic constants, 13 runs (56 atoms, 48 k-points, spin-polarised): from 97 s (1 step) to 12 min (4 steps) on 16 vCPUs, summing to 86 min."]}}